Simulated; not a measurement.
{"subject": "A step of wet etching: the Si–N bond of Si(NH₂)₃–NHSiH₃, attacked in water by water, helped by NH₄⁺, with 3 further water molecules", "context": "The cluster is a free molecule that stands for one site of silicon nitride, with no lattice to hold it. The etchant is met in ammonium salts. Clusters and etchants are crossed systematically, so this needn't be a workable etch, and one step's rate isn't a film's etch rate.", "cluster_smiles": "N[Si:1](N)(N)[NH:2][SiH3]", "etchant_smiles": "[OH2:3].[NH4+]", "numbered_atoms": "1 is the centre, 2 leaves it, and 3 or an atom like it attacks. Protons on N, O, S and halogens are free to move, so the names are of the starting forms.", "total_charge": 1, "method": {"search": "A learned potential (OrbMol-v2), with a correction for the solvent that we fitted to DFT, searched at random for the complexes, intermediates and saddles, with protons passing directly or by way of the other molecules. It kept only paths on which the named etchant breaks the named bond, though a water may bind the centre too, and which leave the cluster's other bonds whole. So an attack by another of the molecules, on another bond or on a capping group may be faster. Most of that search ran on a quicker network that we taught to copy the potential, which then refined the lowest. All structures are closed shells, so no path by way of radicals, or of the solid's own electrons and holes, was searched.", "structures_and_vibrations": "B3LYP-D4 in PySCF, in a C-PCM continuum of water with SMD's radii (but at least 2 Å for metals), then converged the lowest candidates, followed each saddle downhill to both its ends by relaxations in short steps, and gave the vibrations, by differences of its forces. Its basis is def2-SVP on H to F, and def2-TZVP on heavier atoms without the main groups' f functions, with diffuse functions on N, chalcogens and halogens. Every structure, vibration and energy here is from DFT or beyond. ", "energies": "Final energies are single points by PySCF, in the def2-TZVPD basis with density fitting, in SMD's continuum of water at 25 °C, with SMD18's radii for Br and I and at least 2 Å for each metal. Elements past Kr have def2's scalar-relativistic core potentials, and there is no other relativity, no spin–orbit coupling and no counterpoise correction. The second continuum is C-PCM, with 1.2 times the van der Waals radii (1.32 Å for H, and at least 2.4 Å for metals) and no surface tensions. The values in a vacuum are on the same structures. There most ions with two or more negative charges don't bind their last electrons, which only the basis holds in. CCSD(T) is a composite estimate of its basis limit in a vacuum, with ωB97M-V's solvation energy added: Hartree–Fock in quadruple zeta, MP2's correlation extrapolated from triple and quadruple zeta (both by PySCF), and Psi4's DLPNO-CCSD(T) less its local MP2 in triple zeta, with its normal cut-offs, but for a tight one on pairs and looser ones on triples. The bases are jun-cc-pV(n+d)Z for H, B to F and Al to Cl, cc-pwCVnZ for the d block, and aug-cc-pwCVnZ less its highest diffuse shell for the heavier p block, with core potentials from Cu on. The d block's outer cores and the heavier p block's d shells are correlated, and other cores are frozen. On 14 small reactions of ours, the local approximation was 0.014 eV (0.6% of their mean size) from canonical CCSD(T) on average, and at most 0.04 eV (3%), and bound every complex a little too weakly.", "charges_and_bond_orders": "Charges, Wiberg's bond orders (both in intrinsic atomic orbitals) and frontier levels are ωB97M-V's in SMD. Atoms are numbered by their lines in that point's own structure, and angles are in degrees.", "free_energies": "A free energy adds to each method's energy the zero-point and thermal terms of a rigid rotor and harmonic oscillator, with Grimme's free-rotor entropy for soft modes, at 1 mol/L. Each state is the lowest arrangement that was found for it, with no symmetry number or entropy of conformers, so values are for one bond. Changes of conformer and of hydrogen bonds, the moves of protons away from an intermediate's centre or within the reactants' and products' complexes, and a metal's uptake of water are all taken to be fast.", "barriers_and_rates": "The barrier is the largest rise in free energy along the path, from the separate reactants, their complex, or any intermediate that is reached before that rise's top. B3LYP-D4, with estimated thermal terms, judges which minima off the path are so reached. But where such a minimum seemed deep enough to raise the barrier, and its way in lay within about 30 kJ/mol of that top, ωB97M-V at 25 °C settles it for all methods. Every method's barrier is along the path that is lowest by ωB97M-V, which needn't be its own lowest. Rates are Eyring's, with no tunnelling or recrossing. The continuum is that of pure water at 25 °C at every temperature, which is a rough stand-in for a hot or concentrated bath, and its own entropy is counted in the energy. Bringing molecules together costs a gas's entropy here, so a barrier from the separate reactants probably grows too fast with temperature, by roughly 15 kJ/mol in 100 K, and these rates give no reliable activation energy."}, "known_errors": "These calculations missed their check against measurements, in every method. On 31 measured rates of molecules in water, ωB97M-V's barriers are 13 kJ/mol (17%) off on average, which is over a hundredfold in rate. It orders 49 of 53 clearly different pairs of molecules' rates rightly, but its differences are about as far off as the measured ones are large. Against 19 etch rates of Si, Ge and their compounds, each taken as one site's barrier, it's 27 kJ/mol (30%) off, and orders only 16 of 21 clear pairs rightly, so it doesn't predict selectivities. Its 22 activation energies are 30 kJ/mol (51%) too low on average. No molecule tested an oxidation, fluoride's attack on Si, or any bond of Si or Ge but Si–O, and nothing tested HfO₂, ZrO₂, a low-k film or any III–V compound but AlN. For Si–N bonds, ωB97M-V's barriers are 38 kJ/mol (40%) too low on average against six etch rates of silicon nitride, and they wrongly make it faster than silica in dilute HF. Water's own path also runs in such a bath, so a barrier above water's doesn't mean that this etchant slows the step. In our own tests, three new searches in place of the one, with an earlier and less thorough way of following them up, moved 102 barriers by 4 kJ/mol (6%) on average, 13 of them by over 10, and by at most 26. Converging and vibrating the structures again in a triple-zeta basis on every atom moved 21 smaller cases' barriers by 1.2 kJ/mol (1.4%) on average, and by at most 4. The forces leave out the grid's response. Adding it, on a finer grid, moved 34 structures' free energies by 0.3 kJ/mol on average (0.4% of a typical barrier), and by at most 3.", "separate_reactants": {"about": "The zero of every level is the cluster alone at 1 mol/L, and the etchant together with its waters at 1 mol/L, each in the continuum. The etchant's waters are arranged as in a further search, for forms with fewer hydrogen bonds, whose softer vibrations lower the free energy. ", "cluster": {"centre": "Si2", "centre's_charge": 1.74, "centre's_neighbours": [{"atoms": "Si2–N5", "group": "NH(Si), which leaves", "length_ang": 1.733, "bond_order": 0.74, "charge": -1.2, "hydrogen_bonds_accepted": 0}, {"atoms": "Si2–N1", "group": "NH₂", "length_ang": 1.723, "bond_order": 0.79, "charge": -1.05, "hydrogen_bonds_accepted": 0, "angle_from_the_leaving_atom": 103}, {"atoms": "Si2–N3", "group": "NH₂", "length_ang": 1.719, "bond_order": 0.81, "charge": -1.06, "hydrogen_bonds_accepted": 0, "angle_from_the_leaving_atom": 121}, {"atoms": "Si2–N4", "group": "NH₂", "length_ang": 1.72, "bond_order": 0.81, "charge": -1.05, "hydrogen_bonds_accepted": 0, "angle_from_the_leaving_atom": 104}], "highest_filled_eV": -9.282, "lowest_empty_eV": 0.824}, "etchant_with_its_waters": {"molecules": "NH₄⁺ + 4 H₂O", "highest_filled_eV": -11.827, "imaginary_modes_counted_as_real_per_cm": ["42i", "26i", "24i"]}}, "mechanism": "associative: the centre takes a new group, and the bond breaks afterwards", "lowest_path_found": [{"point": "the reactants' complex", "molecules": "Si₂H₁₀N₄ + NH₄⁺ + 4 H₂O", "free_energy_at_25_C_kJ_per_mol": {"ωB97M-V": 24.2, "PBE0-D3(BJ)": 9.3, "r²SCAN-D4": 9.8, "LC-ωPBE-D3(BJ)": 20.2, "ωB97M-V in C-PCM": 27.0}, "energy_without_thermal_terms_by_ωB97M-V_kJ_per_mol": -63.1, "centre": "Si2", "centre's_charge": 1.75, "centre's_neighbours": [{"atoms": "Si2–N5", "group": "NH(Si), which leaves", "length_ang": 1.722, "bond_order": 0.77, "charge": -1.19, "hydrogen_bonds_accepted": 0}, {"atoms": "Si2–N1", "group": "NH₂", "length_ang": 1.711, "bond_order": 0.83, "charge": -1.04, "hydrogen_bonds_accepted": 0, "angle_from_the_leaving_atom": 105}, {"atoms": "Si2–N3", "group": "NH₂", "length_ang": 1.732, "bond_order": 0.76, "charge": -1.03, "hydrogen_bonds_accepted": 1, "angle_from_the_leaving_atom": 116}, {"atoms": "Si2–N4", "group": "NH₂", "length_ang": 1.741, "bond_order": 0.75, "charge": -1.01, "hydrogen_bonds_accepted": 1, "angle_from_the_leaving_atom": 104}]}, {"point": "saddle 1", "what": "Between the two ends of its descents, Si2–O7 forms and H25 moves from O7 to N8.", "unstable_mode_per_cm": "79i", "that_mode_mostly_changes": ["Si2–O7"], "free_energy_at_25_C_kJ_per_mol": {"ωB97M-V": 50.4, "PBE0-D3(BJ)": 45.6, "r²SCAN-D4": 39.8, "LC-ωPBE-D3(BJ)": 51.2, "ωB97M-V in C-PCM": 54.9}, "energy_without_thermal_terms_by_ωB97M-V_kJ_per_mol": -36.8, "centre": "Si2", "centre's_charge": 1.75, "centre's_neighbours": [{"atoms": "Si2–N5", "group": "NH(Si), which leaves", "length_ang": 1.705, "bond_order": 0.81, "charge": -1.18, "hydrogen_bonds_accepted": 0}, {"atoms": "Si2–N1", "group": "NH₃", "length_ang": 1.872, "bond_order": 0.53, "charge": -0.78, "hydrogen_bonds_accepted": 0, "angle_from_the_leaving_atom": 105}, {"atoms": "Si2–N3", "group": "NH₂", "length_ang": 1.698, "bond_order": 0.87, "charge": -1.03, "hydrogen_bonds_accepted": 0, "angle_from_the_leaving_atom": 114}, {"atoms": "Si2–N4", "group": "NH₂", "length_ang": 1.726, "bond_order": 0.79, "charge": -1.0, "hydrogen_bonds_accepted": 1, "angle_from_the_leaving_atom": 116}, {"atoms": "Si2–O7", "group": "OH₂", "length_ang": 2.647, "bond_order": 0.11, "charge": -0.81, "hydrogen_bonds_accepted": 0, "angle_from_the_leaving_atom": 85}]}, {"point": "intermediate 1", "what": "an adduct", "molecules": "Si₂H₁₂N₄O + NH₄⁺ + 3 H₂O", "free_energy_at_25_C_kJ_per_mol": {"ωB97M-V": 3.7, "PBE0-D3(BJ)": -6.2, "r²SCAN-D4": -14.6, "LC-ωPBE-D3(BJ)": -0.7, "ωB97M-V in C-PCM": 8.5}, "energy_without_thermal_terms_by_ωB97M-V_kJ_per_mol": -100.9, "centre": "Si2", "centre's_charge": 1.72, "centre's_neighbours": [{"atoms": "Si2–N5", "group": "NH(Si), which leaves", "length_ang": 1.743, "bond_order": 0.75, "charge": -1.18, "hydrogen_bonds_accepted": 0}, {"atoms": "Si2–N1", "group": "NH₂", "length_ang": 1.762, "bond_order": 0.73, "charge": -1.0, "hydrogen_bonds_accepted": 1, "angle_from_the_leaving_atom": 119}, {"atoms": "Si2–N3", "group": "NH₂", "length_ang": 1.762, "bond_order": 0.73, "charge": -1.0, "hydrogen_bonds_accepted": 1, "angle_from_the_leaving_atom": 121}, {"atoms": "Si2–N4", "group": "NH₃", "length_ang": 2.092, "bond_order": 0.37, "charge": -0.77, "hydrogen_bonds_accepted": 0, "angle_from_the_leaving_atom": 87}, {"atoms": "Si2–O10", "group": "OH", "length_ang": 1.745, "bond_order": 0.58, "charge": -0.9, "hydrogen_bonds_accepted": 1, "angle_from_the_leaving_atom": 92}]}, {"point": "saddle 2", "what": "Between the two ends of its descents, H12 moves from N8 to N1.", "unstable_mode_per_cm": "955i", "that_mode_mostly_changes": ["N1–H12", "N8–H12"], "free_energy_at_25_C_kJ_per_mol": {"ωB97M-V": 15.6, "PBE0-D3(BJ)": -0.7, "r²SCAN-D4": -9.7, "LC-ωPBE-D3(BJ)": 7.0, "ωB97M-V in C-PCM": 24.2}, "energy_without_thermal_terms_by_ωB97M-V_kJ_per_mol": -76.6, "centre": "Si2", "centre's_charge": 1.72, "centre's_neighbours": [{"atoms": "Si2–N5", "group": "NH(Si), which leaves", "length_ang": 1.761, "bond_order": 0.72, "charge": -1.16, "hydrogen_bonds_accepted": 1}, {"atoms": "Si2–N1", "group": "NH₂", "length_ang": 1.854, "bond_order": 0.57, "charge": -0.91, "hydrogen_bonds_accepted": 1, "angle_from_the_leaving_atom": 97}, {"atoms": "Si2–N3", "group": "NH₂", "length_ang": 1.75, "bond_order": 0.76, "charge": -1.0, "hydrogen_bonds_accepted": 1, "angle_from_the_leaving_atom": 123}, {"atoms": "Si2–N4", "group": "NH₃", "length_ang": 2.042, "bond_order": 0.41, "charge": -0.77, "hydrogen_bonds_accepted": 0, "angle_from_the_leaving_atom": 88}, {"atoms": "Si2–O10", "group": "OH", "length_ang": 1.683, "bond_order": 0.7, "charge": -0.91, "hydrogen_bonds_accepted": 0, "angle_from_the_leaving_atom": 117}], "other_changing_bonds": [{"atoms": "N1–H12", "length_ang": 1.369, "bond_order": 0.37}, {"atoms": "N8–H12", "length_ang": 1.244, "bond_order": 0.49}]}, {"point": "intermediate 2", "what": "an adduct", "molecules": "Si₂H₁₃N₄O⁺ + NH₃ + 3 H₂O", "free_energy_at_25_C_kJ_per_mol": {"ωB97M-V": -15.4, "PBE0-D3(BJ)": -25.9, "r²SCAN-D4": -34.1, "LC-ωPBE-D3(BJ)": -19.9, "ωB97M-V in C-PCM": -8.3}, "energy_without_thermal_terms_by_ωB97M-V_kJ_per_mol": -118.7, "centre": "Si2", "centre's_charge": 1.74, "centre's_neighbours": [{"atoms": "Si2–N5", "group": "NH(Si), which leaves", "length_ang": 1.736, "bond_order": 0.77, "charge": -1.18, "hydrogen_bonds_accepted": 0}, {"atoms": "Si2–N1", "group": "NH₂", "length_ang": 1.748, "bond_order": 0.76, "charge": -1.01, "hydrogen_bonds_accepted": 1, "angle_from_the_leaving_atom": 123}, {"atoms": "Si2–N3", "group": "NH₃", "length_ang": 2.005, "bond_order": 0.43, "charge": -0.76, "hydrogen_bonds_accepted": 0, "angle_from_the_leaving_atom": 90}, {"atoms": "Si2–N4", "group": "NH₃", "length_ang": 1.96, "bond_order": 0.46, "charge": -0.77, "hydrogen_bonds_accepted": 0, "angle_from_the_leaving_atom": 93}, {"atoms": "Si2–O9", "group": "OH", "length_ang": 1.659, "bond_order": 0.73, "charge": -0.92, "hydrogen_bonds_accepted": 1, "angle_from_the_leaving_atom": 119}]}, {"point": "saddle 3", "what": "Between the two ends of its descents, H25 moves from O9 to N8.", "unstable_mode_per_cm": "802i", "that_mode_mostly_changes": ["O9–H25", "N8–H25"], "free_energy_at_25_C_kJ_per_mol": {"ωB97M-V": -6.9, "PBE0-D3(BJ)": -22.7, "r²SCAN-D4": -31.7, "LC-ωPBE-D3(BJ)": -15.9, "ωB97M-V in C-PCM": 0.0}, "energy_without_thermal_terms_by_ωB97M-V_kJ_per_mol": -94.7, "note": "By ωB97M-V, with the thermal terms, it lies under a neighbouring minimum, and so is no barrier from that side.", "centre": "Si2", "centre's_charge": 1.73, "centre's_neighbours": [{"atoms": "Si2–N5", "group": "NH(Si), which leaves", "length_ang": 1.772, "bond_order": 0.67, "charge": -1.18, "hydrogen_bonds_accepted": 1}, {"atoms": "Si2–N1", "group": "NH₃", "length_ang": 1.988, "bond_order": 0.43, "charge": -0.77, "hydrogen_bonds_accepted": 0, "angle_from_the_leaving_atom": 92}, {"atoms": "Si2–N3", "group": "NH₂", "length_ang": 1.718, "bond_order": 0.83, "charge": -1.03, "hydrogen_bonds_accepted": 0, "angle_from_the_leaving_atom": 119}, {"atoms": "Si2–N4", "group": "NH₃", "length_ang": 2.026, "bond_order": 0.4, "charge": -0.76, "hydrogen_bonds_accepted": 0, "angle_from_the_leaving_atom": 90}, {"atoms": "Si2–O9", "group": "O", "length_ang": 1.626, "bond_order": 0.82, "charge": -1.0, "hydrogen_bonds_accepted": 2, "angle_from_the_leaving_atom": 115}], "other_changing_bonds": [{"atoms": "N8–H25", "length_ang": 1.263, "bond_order": 0.46}, {"atoms": "O9–H25", "length_ang": 1.233, "bond_order": 0.4}]}, {"point": "intermediate 3", "what": "an adduct", "molecules": "Si₂H₁₂N₄O + NH₄⁺ + 3 H₂O", "free_energy_at_25_C_kJ_per_mol": {"ωB97M-V": -6.7, "PBE0-D3(BJ)": -21.2, "r²SCAN-D4": -28.8, "LC-ωPBE-D3(BJ)": -16.0, "ωB97M-V in C-PCM": 6.4}, "energy_without_thermal_terms_by_ωB97M-V_kJ_per_mol": -104.3, "centre": "Si2", "centre's_charge": 1.73, "centre's_neighbours": [{"atoms": "Si2–N5", "group": "NH(Si), which leaves", "length_ang": 1.748, "bond_order": 0.71, "charge": -1.2, "hydrogen_bonds_accepted": 0}, {"atoms": "Si2–N1", "group": "NH₃", "length_ang": 2.032, "bond_order": 0.39, "charge": -0.76, "hydrogen_bonds_accepted": 0, "angle_from_the_leaving_atom": 92}, {"atoms": "Si2–N3", "group": "NH₂", "length_ang": 1.751, "bond_order": 0.77, "charge": -1.0, "hydrogen_bonds_accepted": 1, "angle_from_the_leaving_atom": 119}, {"atoms": "Si2–N4", "group": "NH₃", "length_ang": 2.017, "bond_order": 0.4, "charge": -0.76, "hydrogen_bonds_accepted": 0, "angle_from_the_leaving_atom": 92}, {"atoms": "Si2–O9", "group": "O", "length_ang": 1.614, "bond_order": 0.87, "charge": -1.03, "hydrogen_bonds_accepted": 3, "angle_from_the_leaving_atom": 117}]}, {"point": "saddle 4", "what": "Between the two ends of its descents, H29 moves from N8 to N5.", "unstable_mode_per_cm": "1007i", "that_mode_mostly_changes": ["N8–H29", "N5–H29"], "free_energy_at_25_C_kJ_per_mol": {"ωB97M-V": 31.1, "PBE0-D3(BJ)": 13.8, "r²SCAN-D4": 3.1, "LC-ωPBE-D3(BJ)": 21.0, "ωB97M-V in C-PCM": 41.6}, "energy_without_thermal_terms_by_ωB97M-V_kJ_per_mol": -58.2, "centre": "Si2", "centre's_charge": 1.71, "centre's_neighbours": [{"atoms": "Si2–N5", "group": "NH₂(Si), which leaves", "length_ang": 1.835, "bond_order": 0.56, "charge": -1.05, "hydrogen_bonds_accepted": 0}, {"atoms": "Si2–N1", "group": "NH₃", "length_ang": 1.998, "bond_order": 0.42, "charge": -0.77, "hydrogen_bonds_accepted": 0, "angle_from_the_leaving_atom": 89}, {"atoms": "Si2–N3", "group": "NH₂", "length_ang": 1.716, "bond_order": 0.83, "charge": -1.03, "hydrogen_bonds_accepted": 0, "angle_from_the_leaving_atom": 115}, {"atoms": "Si2–N4", "group": "NH₃", "length_ang": 2.022, "bond_order": 0.4, "charge": -0.76, "hydrogen_bonds_accepted": 0, "angle_from_the_leaving_atom": 89}, {"atoms": "Si2–O9", "group": "O", "length_ang": 1.597, "bond_order": 0.94, "charge": -1.08, "hydrogen_bonds_accepted": 2, "angle_from_the_leaving_atom": 114}], "other_changing_bonds": [{"atoms": "N5–H29", "length_ang": 1.251, "bond_order": 0.47}, {"atoms": "N8–H29", "length_ang": 1.365, "bond_order": 0.38}]}, {"point": "intermediate 4", "what": "an adduct", "molecules": "Si₂H₁₃N₄O⁺ + NH₃ + 3 H₂O", "free_energy_at_25_C_kJ_per_mol": {"ωB97M-V": 22.8, "PBE0-D3(BJ)": 10.5, "r²SCAN-D4": 2.6, "LC-ωPBE-D3(BJ)": 14.3, "ωB97M-V in C-PCM": 33.9}, "energy_without_thermal_terms_by_ωB97M-V_kJ_per_mol": -69.0, "centre": "Si2", "centre's_charge": 1.72, "centre's_neighbours": [{"atoms": "Si2–N5", "group": "NH₂(Si), which leaves", "length_ang": 1.863, "bond_order": 0.52, "charge": -0.98, "hydrogen_bonds_accepted": 0}, {"atoms": "Si2–N1", "group": "NH₃", "length_ang": 2.001, "bond_order": 0.42, "charge": -0.76, "hydrogen_bonds_accepted": 0, "angle_from_the_leaving_atom": 88}, {"atoms": "Si2–N3", "group": "NH₂", "length_ang": 1.711, "bond_order": 0.84, "charge": -1.03, "hydrogen_bonds_accepted": 0, "angle_from_the_leaving_atom": 114}, {"atoms": "Si2–N4", "group": "NH₃", "length_ang": 2.004, "bond_order": 0.41, "charge": -0.76, "hydrogen_bonds_accepted": 0, "angle_from_the_leaving_atom": 88}, {"atoms": "Si2–O9", "group": "O", "length_ang": 1.591, "bond_order": 0.96, "charge": -1.08, "hydrogen_bonds_accepted": 2, "angle_from_the_leaving_atom": 114}], "imaginary_modes_counted_as_real_per_cm": ["13i"]}, {"point": "saddle 5", "what": "Between the two ends of its descents, H16 moves from N4 to N8.", "unstable_mode_per_cm": "1066i", "that_mode_mostly_changes": ["N4–H16", "N8–H16"], "free_energy_at_25_C_kJ_per_mol": {"ωB97M-V": 34.2, "PBE0-D3(BJ)": 17.6, "r²SCAN-D4": 5.0, "LC-ωPBE-D3(BJ)": 23.3, "ωB97M-V in C-PCM": 47.8}, "energy_without_thermal_terms_by_ωB97M-V_kJ_per_mol": -53.7, "centre": "Si2", "centre's_charge": 1.72, "centre's_neighbours": [{"atoms": "Si2–N5", "group": "NH₂(Si), which leaves", "length_ang": 2.013, "bond_order": 0.41, "charge": -0.94, "hydrogen_bonds_accepted": 0}, {"atoms": "Si2–N1", "group": "NH₃", "length_ang": 2.012, "bond_order": 0.41, "charge": -0.76, "hydrogen_bonds_accepted": 0, "angle_from_the_leaving_atom": 177}, {"atoms": "Si2–N3", "group": "NH₂", "length_ang": 1.716, "bond_order": 0.83, "charge": -1.04, "hydrogen_bonds_accepted": 0, "angle_from_the_leaving_atom": 90}, {"atoms": "Si2–N4", "group": "NH₂", "length_ang": 1.815, "bond_order": 0.61, "charge": -0.9, "hydrogen_bonds_accepted": 1, "angle_from_the_leaving_atom": 90}, {"atoms": "Si2–O9", "group": "O", "length_ang": 1.602, "bond_order": 0.9, "charge": -1.07, "hydrogen_bonds_accepted": 2, "angle_from_the_leaving_atom": 91}], "other_changing_bonds": [{"atoms": "N4–H16", "length_ang": 1.312, "bond_order": 0.42}, {"atoms": "N8–H16", "length_ang": 1.292, "bond_order": 0.45}]}, {"point": "intermediate 5", "what": "an adduct", "molecules": "Si₂H₁₂N₄O + NH₄⁺ + 3 H₂O", "free_energy_at_25_C_kJ_per_mol": {"ωB97M-V": 20.1, "PBE0-D3(BJ)": 6.8, "r²SCAN-D4": -2.5, "LC-ωPBE-D3(BJ)": 12.2, "ωB97M-V in C-PCM": 27.1}, "energy_without_thermal_terms_by_ωB97M-V_kJ_per_mol": -79.8, "centre": "Si2", "centre's_charge": 1.71, "centre's_neighbours": [{"atoms": "Si2–N5", "group": "NH₂(Si), which leaves", "length_ang": 2.03, "bond_order": 0.39, "charge": -0.94, "hydrogen_bonds_accepted": 0}, {"atoms": "Si2–N1", "group": "NH₃", "length_ang": 2.014, "bond_order": 0.4, "charge": -0.76, "hydrogen_bonds_accepted": 0, "angle_from_the_leaving_atom": 178}, {"atoms": "Si2–N3", "group": "NH₂", "length_ang": 1.727, "bond_order": 0.81, "charge": -1.04, "hydrogen_bonds_accepted": 0, "angle_from_the_leaving_atom": 90}, {"atoms": "Si2–N4", "group": "NH₂", "length_ang": 1.767, "bond_order": 0.72, "charge": -1.0, "hydrogen_bonds_accepted": 1, "angle_from_the_leaving_atom": 90}, {"atoms": "Si2–O9", "group": "O", "length_ang": 1.617, "bond_order": 0.84, "charge": -1.06, "hydrogen_bonds_accepted": 2, "angle_from_the_leaving_atom": 90}]}, {"point": "saddle 6", "what": "Between the two ends of its descents, Si2–N5 breaks.", "unstable_mode_per_cm": "126i", "that_mode_mostly_changes": ["Si2–N5"], "free_energy_at_25_C_kJ_per_mol": {"ωB97M-V": 23.1, "PBE0-D3(BJ)": 12.7, "r²SCAN-D4": 3.6, "LC-ωPBE-D3(BJ)": 18.3, "ωB97M-V in C-PCM": 34.4}, "energy_without_thermal_terms_by_ωB97M-V_kJ_per_mol": -63.9, "centre": "Si2", "centre's_charge": 1.74, "centre's_neighbours": [{"atoms": "Si2–N5", "group": "NH₂(Si), which leaves", "length_ang": 2.499, "bond_order": 0.18, "charge": -0.98, "hydrogen_bonds_accepted": 0}, {"atoms": "Si2–N1", "group": "NH₃", "length_ang": 1.922, "bond_order": 0.48, "charge": -0.76, "hydrogen_bonds_accepted": 0, "angle_from_the_leaving_atom": 176}, {"atoms": "Si2–N3", "group": "NH₂", "length_ang": 1.716, "bond_order": 0.82, "charge": -1.04, "hydrogen_bonds_accepted": 0, "angle_from_the_leaving_atom": 84}, {"atoms": "Si2–N4", "group": "NH₂", "length_ang": 1.747, "bond_order": 0.75, "charge": -1.0, "hydrogen_bonds_accepted": 1, "angle_from_the_leaving_atom": 84}, {"atoms": "Si2–O9", "group": "O", "length_ang": 1.598, "bond_order": 0.91, "charge": -1.03, "hydrogen_bonds_accepted": 3, "angle_from_the_leaving_atom": 84}]}, {"point": "the products' complex", "molecules": "SiH₁₀N₃O₂⁺ + SiH₅N + NH₃ + 2 H₂O", "free_energy_at_25_C_kJ_per_mol": {"ωB97M-V": -59.9, "PBE0-D3(BJ)": -64.9, "r²SCAN-D4": -78.4, "LC-ωPBE-D3(BJ)": -62.0, "ωB97M-V in C-PCM": -55.2}, "energy_without_thermal_terms_by_ωB97M-V_kJ_per_mol": -153.4, "centre": "Si2", "centre's_charge": 1.78, "centre's_neighbours": [{"atoms": "Si2–N5", "group": "NH₂(Si), which leaves", "length_ang": 4.0, "bond_order": 0, "charge": -1.01, "hydrogen_bonds_accepted": 1}, {"atoms": "Si2–N1", "group": "NH₃", "length_ang": 1.969, "bond_order": 0.43, "charge": -0.76, "hydrogen_bonds_accepted": 0}, {"atoms": "Si2–N3", "group": "NH₃", "length_ang": 1.975, "bond_order": 0.44, "charge": -0.76, "hydrogen_bonds_accepted": 0}, {"atoms": "Si2–N4", "group": "NH₂", "length_ang": 1.714, "bond_order": 0.82, "charge": -1.05, "hydrogen_bonds_accepted": 0}, {"atoms": "Si2–O9", "group": "OH", "length_ang": 1.657, "bond_order": 0.74, "charge": -0.94, "hydrogen_bonds_accepted": 0}, {"atoms": "Si2–O10", "group": "OH", "length_ang": 1.665, "bond_order": 0.7, "charge": -0.93, "hydrogen_bonds_accepted": 1}]}], "barrier": {"at_25_C_kJ_per_mol": {"ωB97M-V": 50.4, "PBE0-D3(BJ)": 45.6, "r²SCAN-D4": 39.8, "LC-ωPBE-D3(BJ)": 51.2, "ωB97M-V in C-PCM": 56.2}, "range_over_the_methods_kJ_per_mol": 16.4, "that_range_as_percent_of_ωB97M-V's_barrier": 33, "by_ωB97M-V_it_runs": "from the separate reactants to saddle 1", "its_parts_by_ωB97M-V_kJ_per_mol": {"energy_in_a_vacuum": -51.0, "the_continuum": 14.1, "zero_point_energy": 21.7, "thermal_enthalpy": -10.0, "minus_T_times_entropy": 75.6}, "the_same_rise_by_the_structures'_B3LYP-D4_kJ_per_mol": 50.5}, "rates": [{"celsius": 25, "barrier_by_ωB97M-V_kJ_per_mol": 50.4, "log10_of_the_rate_per_second_with_1_mol_per_L_of_etchant": {"ωB97M-V": 4.0, "PBE0-D3(BJ)": 4.8, "r²SCAN-D4": 5.8, "LC-ωPBE-D3(BJ)": 3.8, "ωB97M-V in C-PCM": 3.0}, "log10_of_the_dilute_rate_constant_from_the_separate_reactants_by_ωB97M-V_L_per_mol_s": 4.0}, {"celsius": 80, "barrier_by_ωB97M-V_kJ_per_mol": 64.1, "log10_of_the_rate_per_second_with_1_mol_per_L_of_etchant": {"ωB97M-V": 3.4, "PBE0-D3(BJ)": 4.1, "r²SCAN-D4": 5.0, "LC-ωPBE-D3(BJ)": 3.3, "ωB97M-V in C-PCM": 2.7}}], "net_reaction": {"about": "That bond's reaction with the neutral reagent, between separate molecules in the continuum with no explicit water, each at 1 mol/L but for water, which is pure. Against eight measured equilibria, ωB97M-V's net reactions are 28 kJ/mol (109%) too favourable for the four in which HF replaces a borate's OH, and 6 (47%) off on average for the rest.", "smiles": "N[Si](N)(N)N[SiH3] + O >> N[SiH3] + N[Si](N)(N)O", "free_energy_at_25_C_kJ_per_mol": {"ωB97M-V": -40.0, "PBE0-D3(BJ)": -36.6, "r²SCAN-D4": -42.0, "LC-ωPBE-D3(BJ)": -35.9, "CCSD(T)": -38.2, "ωB97M-V in C-PCM": -43.5}, "energy_without_thermal_terms_by_ωB97M-V_kJ_per_mol": -24.2}, "other_saddles_or_held_points": {"about": "These are the structures' own B3LYP-D4 energies, with no thermal terms, above the reactants' complex. None is on the paths above.", "list": [{"between": ["intermediate 5", "an adduct"], "is_a_saddle": true, "energy_kJ_per_mol": 5.2, "changing_bonds_ang": ["N–H 1.23", "O–H 1.26"]}, {"between": ["the products' complex", "intermediate 4"], "is_a_saddle": true, "energy_kJ_per_mol": 26.5, "changing_bonds_ang": ["Si–N 2.53"]}, {"between": ["intermediate 1", "an adduct"], "is_a_saddle": true, "energy_kJ_per_mol": 30.3, "changing_bonds_ang": ["N–H 1.26", "N–H 1.35"]}]}, "starts_in_the_search": 9735, "series": ["Si–NHSiH₃, with NH₂ or OH on the centre, in which what changes is the number of OH groups on the centre", "Si–NHSiH₃, with NH₂ or F on the centre, in which what changes is the number of F groups on the centre", "Si–NHSiH₃, with NH₂ or H on the centre, in which what changes is the number of H groups on the centre", "Si–NHSiH₃, with NH₂ or CH₃ on the centre, in which what changes is the number of CH₃ groups on the centre", "Si–NHSiH₃, with NH₂ or SiH₃ on the centre, in which what changes is the number of SiH₃ groups on the centre", "Si–NHSiH₃, with NH₂ or OSiH₃ on the centre, in which what changes is the number of OSiH₃ groups on the centre", "Si(NH₂)–NHSiH₃, with NH₂ or NHSiH₃ on the centre, in which what changes is the number of NHSiH₃ groups on the centre", "Si(NH₂)₃ bound to N, in which what changes is the group that leaves", "Si(NH₂)₃ bound to SiH₃ through a bridge, in which what changes is the bridge", "Si(NH₂)₃–NHSiH₃ with each etchant"], "structures_ang": {"the separate cluster": ["N -0.501 1.489 0.628", "Si 0.413 0.029 0.599", "N 2.025 0.571 0.354", "N 0.536 -1.035 1.945", "N -0.399 -0.903 -0.616", "Si -1.293 -0.331 -1.976", "H -0.137 2.301 1.121", "H -1.515 1.454 0.710", "H 2.795 -0.093 0.399", "H 2.219 1.297 -0.332", "H -0.263 -1.604 2.216", "H 1.068 -0.753 2.766", "H -0.229 -1.908 -0.598", "H -1.598 -1.494 -2.849", "H -0.539 0.672 -2.774", "H -2.581 0.309 -1.592"], "the reactants' complex": ["N -1.240 3.295 -0.132", "Si -0.735 1.744 0.384", "N -1.515 0.607 -0.664", "N -1.049 1.123 1.980", "N 0.984 1.794 0.283", "Si 1.976 2.684 -0.819", "O -0.647 -3.507 -1.934", "N 0.676 -0.985 -1.760", "O 2.308 -1.475 0.527", "O -1.790 -2.817 0.449", "O 0.007 -1.445 2.022", "H -0.814 4.137 0.248", "H -2.210 3.466 -0.390", "H -2.039 -0.163 -0.249", "H -2.013 0.960 -1.480", "H -2.031 0.988 2.226", "H -0.592 1.617 2.749", "H 1.482 1.107 0.848", "H 3.367 2.184 -0.682", "H 1.539 2.507 -2.230", "H 1.969 4.144 -0.541", "H -1.062 -3.349 -1.048", "H -0.068 -4.274 -1.808", "H 1.379 -1.087 -0.997", "H 1.114 -0.581 -2.592", "H -0.104 -0.365 -1.424", "H 0.282 -1.925 -1.975", "H 2.915 -0.781 0.824", "H 1.541 -1.437 1.150", "H -2.179 -3.528 0.979", "H -1.147 -2.367 1.051", "H -0.372 -0.516 2.069", "H 0.068 -1.754 2.938"], "saddle 1": ["N 1.203 -2.009 -1.123", "Si 0.139 -0.840 -0.119", "N 1.414 0.062 0.547", "N -0.821 -0.267 -1.434", "N -0.671 -1.833 1.006", "Si -2.363 -2.072 1.293", "O -1.285 1.124 0.937", "N -0.625 0.902 3.609", "O -0.019 3.315 -0.363", "O 2.737 -0.227 -2.758", "O 0.763 1.738 -2.550", "H 1.830 -2.565 -0.529", "H 0.653 -2.680 -1.671", "H 2.255 0.237 0.001", "H 1.220 0.836 1.176", "H -1.050 -0.943 -2.164", "H -1.661 0.250 -1.180", "H -0.061 -2.223 1.727", "H -2.869 -1.282 2.447", "H -2.620 -3.504 1.591", "H -3.112 -1.677 0.079", "H -0.869 1.938 0.580", "H 2.116 0.538 -2.798", "H -0.502 -0.096 3.797", "H -1.054 1.099 1.911", "H 0.257 1.357 3.860", "H -1.326 1.240 4.273", "H 0.771 3.612 0.113", "H 0.327 2.839 -1.153", "H 2.881 -0.484 -3.682", "H 1.807 -1.478 -1.794", "H 0.134 1.024 -2.244", "H 0.401 2.067 -3.387"], "intermediate 1": ["N -0.067 1.502 0.358", "Si 0.762 0.077 -0.264", "N 2.107 -0.577 0.670", "N 2.139 1.441 -1.050", "N 0.462 -0.430 -1.904", "Si -0.308 -1.884 -2.419", "O 1.783 0.369 3.258", "N -3.021 -0.342 -0.152", "O -0.481 -1.193 3.155", "O -0.415 -1.052 0.355", "O -2.166 2.079 -1.376", "H -0.663 1.332 1.168", "H 0.459 2.358 0.524", "H 2.026 -1.571 0.882", "H 3.061 -0.395 0.362", "H 2.627 1.970 -0.321", "H 2.864 0.983 -1.610", "H 0.907 0.083 -2.661", "H 0.244 -3.109 -1.783", "H -1.779 -1.907 -2.204", "H -0.083 -1.996 -3.886", "H 2.489 -0.001 3.807", "H 1.989 0.067 2.322", "H -2.047 -0.696 0.072", "H -3.530 -1.033 -0.712", "H -3.540 -0.160 0.713", "H -2.910 0.546 -0.690", "H 0.299 -0.609 3.327", "H -1.244 -0.700 3.495", "H -1.344 1.938 -0.819", "H -0.436 -1.149 1.333", "H 1.695 2.134 -1.661", "H -1.879 1.927 -2.289"], "saddle 2": ["N 1.417 -0.357 -1.047", "Si 0.212 0.094 0.288", "N 1.263 -0.536 1.537", "N -1.154 0.411 1.773", "N 0.115 1.810 -0.095", "Si 1.303 2.765 -0.932", "O -3.688 1.054 0.384", "N 1.614 -2.962 -1.091", "O 0.755 -3.310 1.781", "O -0.915 -0.918 -0.447", "O -2.237 1.947 -1.797", "H 1.543 -1.720 -1.087", "H 1.106 -0.108 -1.988", "H 1.166 -0.196 2.492", "H 2.256 -0.611 1.318", "H -0.841 1.101 2.462", "H -2.066 0.738 1.409", "H -1.381 1.858 -1.314", "H 0.940 4.191 -0.737", "H 1.311 2.464 -2.386", "H 2.686 2.553 -0.427", "H -1.342 -0.449 2.297", "H -4.285 1.758 0.677", "H -0.203 -3.439 1.848", "H 1.320 -3.311 -0.166", "H 0.994 -3.361 -1.802", "H 2.566 -3.288 -1.280", "H 2.363 0.015 -0.940", "H 0.876 -2.322 1.744", "H -0.411 2.380 0.570", "H -1.819 -0.929 -0.107", "H -3.265 1.400 -0.437", "H -2.197 1.279 -2.499"], "intermediate 2": ["N 0.790 -1.435 -0.906", "Si 0.475 0.248 -0.550", "N 2.087 0.211 0.642", "N -1.137 0.190 -1.664", "N 1.175 1.546 -1.464", "Si 0.616 2.548 -2.759", "O -2.935 -1.959 -0.838", "N 0.359 1.364 3.171", "O -0.507 0.607 0.738", "O 0.077 -3.129 1.251", "O -2.083 -1.458 1.714", "H 1.765 -1.730 -0.951", "H 0.344 -2.532 0.499", "H 2.257 1.106 1.110", "H 2.952 -0.020 0.142", "H -0.963 0.031 -2.662", "H -1.774 -0.577 -1.366", "H 2.113 1.819 -1.171", "H 1.680 3.536 -3.057", "H -0.638 3.268 -2.408", "H 0.321 1.765 -3.990", "H -1.698 1.045 -1.588", "H -3.868 -1.725 -0.951", "H 0.944 2.203 3.188", "H -1.369 -2.136 1.711", "H -0.467 1.576 3.735", "H 1.987 -0.489 1.385", "H 0.299 -1.862 -1.690", "H -0.124 0.895 1.634", "H 0.875 0.638 3.674", "H 0.803 -3.065 1.890", "H -2.749 -1.828 0.126", "H -1.606 -0.653 1.405"], "saddle 3": ["N -1.127 0.294 1.845", "Si -0.471 0.218 -0.031", "N -1.561 1.488 -0.422", "N 0.103 0.237 -1.974", "N -1.012 -1.460 -0.211", "Si -2.474 -1.904 -1.039", "O 1.102 -3.075 -1.346", "N 2.985 -0.994 -0.306", "O 1.067 0.406 0.460", "O -0.475 2.978 2.996", "O 1.928 2.504 1.789", "H -0.955 1.218 2.278", "H -0.642 -0.392 2.429", "H -1.627 1.926 -1.336", "H -2.143 1.962 0.261", "H 0.613 1.099 -2.187", "H -0.660 0.171 -2.655", "H -0.910 -1.990 0.660", "H -3.715 -1.431 -0.368", "H -2.442 -1.321 -2.403", "H -2.544 -3.384 -1.136", "H 0.740 -0.536 -2.184", "H 0.956 -3.131 -2.302", "H 0.412 2.918 2.557", "H 2.023 -0.268 0.070", "H 3.571 -1.291 0.478", "H 3.586 -0.523 -0.988", "H -2.129 0.101 1.938", "H 0.356 -2.521 -1.008", "H 2.578 -1.832 -0.750", "H -0.955 3.655 2.497", "H 1.613 1.715 1.251", "H 2.209 3.164 1.138"], "intermediate 3": ["N -1.152 -1.004 1.530", "Si -0.801 -0.031 -0.219", "N -1.393 -1.463 -1.033", "N -0.483 0.776 -2.040", "N -1.925 1.238 0.207", "Si -1.556 2.881 0.565", "O 0.669 -3.368 -1.413", "N 2.464 -1.788 0.121", "O 0.743 0.202 0.190", "O 1.288 0.880 2.703", "O 2.338 2.095 -0.748", "H -0.631 -1.884 1.590", "H -2.135 -1.229 1.716", "H -2.041 -2.067 -0.529", "H -1.726 -1.373 -1.992", "H -0.072 1.710 -1.966", "H -1.335 0.873 -2.599", "H -2.810 0.915 0.601", "H -0.584 3.393 -0.436", "H -2.797 3.695 0.513", "H -0.941 3.095 1.908", "H 0.179 0.220 -2.590", "H 0.334 -4.199 -1.044", "H 1.079 0.652 1.750", "H 1.789 -0.940 0.181", "H 2.700 -2.130 1.057", "H 3.327 -1.530 -0.367", "H -0.826 -0.424 2.308", "H -0.069 -2.710 -1.277", "H 1.964 -2.530 -0.413", "H 0.871 1.742 2.846", "H 1.712 1.391 -0.402", "H 1.821 2.913 -0.719"], "saddle 4": ["N -1.664 0.705 1.647", "Si -0.517 0.988 0.036", "N -1.680 2.102 -0.556", "N 0.495 1.258 -1.693", "N -0.805 -0.758 -0.449", "Si -2.117 -1.115 -1.599", "O -0.394 -1.917 2.296", "N 1.440 -1.963 -1.013", "O 0.795 1.220 0.914", "O 2.834 2.722 0.227", "O 2.079 -0.869 1.782", "H -1.629 1.532 2.250", "H -1.309 -0.084 2.204", "H -2.483 2.414 -0.019", "H -1.562 2.652 -1.401", "H 0.800 2.235 -1.750", "H -0.011 1.063 -2.563", "H -0.954 -1.318 0.406", "H -1.862 -0.348 -2.837", "H -2.073 -2.569 -1.880", "H -3.427 -0.752 -1.016", "H 1.354 0.704 -1.718", "H -0.422 -2.705 2.857", "H 3.382 2.178 -0.357", "H 1.958 -1.668 -1.845", "H 2.026 -1.788 -0.189", "H 1.285 -2.972 -1.084", "H -2.654 0.514 1.463", "H 0.263 -1.302 -0.808", "H 0.561 -1.668 2.222", "H 2.051 2.134 0.467", "H 1.614 -0.021 1.468", "H 2.625 -0.606 2.537"], "intermediate 4": ["N -1.667 0.742 1.669", "Si -0.514 1.026 0.058", "N -1.741 2.023 -0.596", "N 0.485 1.225 -1.668", "N -0.727 -0.782 -0.337", "Si -2.172 -1.263 -1.306", "O -0.348 -1.989 2.250", "N 1.568 -1.907 -1.527", "O 0.774 1.342 0.936", "O 2.877 2.723 0.170", "O 1.982 -0.610 2.189", "H -1.666 1.597 2.233", "H -1.297 0.000 2.273", "H -2.559 2.326 -0.076", "H -1.651 2.529 -1.472", "H 0.778 2.201 -1.775", "H -0.018 0.979 -2.527", "H -0.712 -1.322 0.558", "H -2.068 -0.586 -2.613", "H -2.108 -2.732 -1.459", "H -3.378 -0.856 -0.561", "H 1.349 0.678 -1.661", "H 0.567 -1.609 2.321", "H 3.466 2.090 -0.266", "H 1.673 -1.824 -2.541", "H 2.442 -1.575 -1.112", "H 1.514 -2.908 -1.322", "H -2.651 0.511 1.493", "H 0.151 -1.161 -0.833", "H -0.241 -2.951 2.282", "H 2.073 2.181 0.442", "H 1.536 0.174 1.730", "H 2.284 -0.270 3.044"], "saddle 5": ["N 2.601 -0.146 0.099", "Si 0.730 -0.613 -0.474", "N 1.391 -1.590 -1.722", "N 0.518 -1.383 1.156", "N -1.126 -1.191 -0.999", "Si -1.787 -0.225 -2.363", "O 1.832 2.690 -1.754", "N 0.171 0.372 3.047", "O 0.311 0.930 -0.566", "O -1.599 2.055 0.756", "O -2.736 -0.349 1.311", "H 3.062 0.405 -0.631", "H 3.221 -0.936 0.308", "H 0.841 -2.136 -2.377", "H 2.381 -1.632 -1.941", "H 0.345 -0.494 2.104", "H 1.332 -1.932 1.446", "H -1.742 -1.022 -0.178", "H -2.425 0.986 -1.819", "H -2.809 -1.065 -3.034", "H -0.713 0.091 -3.323", "H -0.282 -2.017 1.231", "H 1.600 2.652 -2.693", "H -1.199 2.532 1.497", "H 0.506 0.023 3.948", "H -0.824 0.594 3.141", "H 0.667 1.244 2.840", "H 2.586 0.450 0.931", "H -1.187 -2.200 -1.183", "H 1.239 2.000 -1.311", "H -0.823 1.630 0.250", "H -3.683 -0.299 1.115", "H -2.397 0.576 1.188"], "intermediate 5": ["N -2.317 -0.153 -1.264", "Si -0.991 0.198 0.210", "N -2.161 -0.329 1.365", "N -0.964 1.890 -0.299", "N 0.306 0.626 1.712", "Si 2.004 0.721 1.143", "O 0.539 2.442 -2.584", "N 1.323 -0.308 -2.661", "O 0.094 -0.803 -0.451", "O 0.569 -3.002 0.840", "O 0.462 -1.856 3.313", "H -1.930 0.125 -2.170", "H -3.222 0.320 -1.171", "H -3.021 -0.800 1.097", "H -1.928 -0.522 2.334", "H -0.635 2.572 0.384", "H -1.845 2.248 -0.669", "H 0.031 1.457 2.249", "H 2.751 1.525 2.143", "H 2.069 1.408 -0.159", "H 2.575 -0.637 1.093", "H 0.037 2.255 -1.736", "H 1.249 3.048 -2.327", "H 0.493 -2.354 2.455", "H 0.951 -0.838 -3.454", "H 1.170 0.709 -2.817", "H 2.326 -0.495 -2.581", "H -2.512 -1.156 -1.335", "H 0.257 -0.163 2.384", "H 0.794 -0.569 -1.720", "H 1.476 -3.270 0.630", "H -0.361 -2.141 3.738", "H 0.409 -2.148 0.310"], "saddle 6": ["N -2.336 -0.848 -1.005", "Si -1.024 0.023 0.097", "N -2.101 0.283 1.407", "N -0.756 1.304 -1.061", "N 0.603 1.290 1.508", "Si 0.194 2.824 2.255", "O 0.946 0.544 -3.160", "N 2.379 -0.843 -1.137", "O 0.082 -1.128 0.141", "O -0.212 -3.549 -0.930", "O 1.007 -1.768 2.549", "H -3.182 -0.294 -1.181", "H -2.645 -1.734 -0.589", "H -2.962 -0.257 1.468", "H -1.766 0.516 2.336", "H -1.599 1.633 -1.535", "H -0.260 2.129 -0.729", "H 0.836 0.546 2.173", "H 1.348 3.478 2.927", "H -0.863 2.563 3.259", "H -0.310 3.725 1.192", "H 0.312 0.836 -2.443", "H 1.266 1.364 -3.564", "H -0.331 -3.400 -1.879", "H 2.786 -1.749 -1.385", "H 2.100 -0.328 -1.998", "H 3.070 -0.297 -0.615", "H -1.945 -1.088 -1.923", "H 1.393 1.345 0.860", "H 1.477 -0.974 -0.556", "H -0.124 -2.633 -0.540", "H 1.951 -1.948 2.429", "H 0.666 -1.562 1.631"], "the products' complex": ["N -0.719 -1.161 -2.746", "Si -0.231 -0.611 -0.921", "N 0.293 -0.087 0.909", "N 0.472 -2.152 -0.656", "N -2.937 0.663 1.734", "Si -3.346 -0.671 2.783", "O 3.329 0.026 -1.816", "N 1.330 2.847 -0.221", "O -1.836 -0.296 -0.657", "O 0.659 0.626 -1.591", "O 3.231 -0.217 0.943", "H 0.095 -1.396 -3.324", "H -1.210 -0.404 -3.229", "H -0.077 -0.722 1.623", "H 1.326 -0.090 1.012", "H 0.930 -2.431 0.206", "H 0.486 -2.898 -1.345", "H -3.732 1.186 1.358", "H -2.085 -1.385 3.100", "H -4.266 -1.559 2.033", "H -3.999 -0.278 4.060", "H 3.468 -0.827 -2.256", "H 2.354 0.185 -1.864", "H 1.681 3.545 -0.880", "H 3.688 0.547 1.325", "H 0.574 3.296 0.302", "H -0.026 0.851 1.168", "H -1.344 -1.974 -2.766", "H -2.160 0.050 0.217", "H 2.085 2.672 0.448", "H 0.883 1.451 -1.041", "H -2.278 1.343 2.123", "H 3.363 -0.132 -0.032"]}, "run_times": ["search by a learned potential (OrbMol-v2) plus a model of solvation (33 atoms): 983 s on 32 vCPUs (Intel Xeon).", "convergence of saddles, with the descents to their ends, by B3LYP-D4 in C-PCM water, in PySCF, 9 runs (33 atoms): 510 to 1,399 s each on 8 vCPUs (AMD EPYC, Intel Xeon).", "relaxation of the lowest candidates by B3LYP-D4 in C-PCM water, in PySCF, 8 runs (33 atoms): 58 to 647 s each on 8 vCPUs (AMD EPYC, Intel Xeon).", "vibrations by B3LYP-D4 in C-PCM water, in PySCF, 13 runs (33 atoms): 624 to 2,214 s each on 32 vCPUs (AMD EPYC, Intel Xeon).", "def2-TZVPD single points in PySCF, in four functionals in SMD water, and in ωB97M-V also in C-PCM and a vacuum, 20 runs (3 to 33 atoms): 18 to 1,711 s each on 4 vCPUs (AMD EPYC, Intel Xeon).", "search by a learned potential (OrbMol-v2) plus a model of solvation, 3 runs (12 to 17 atoms): 99 to 461 s each on 16 vCPUs (AMD EPYC, Intel Xeon).", "relaxation of the lowest candidates by B3LYP-D4 in C-PCM water, in PySCF, 5 runs (3 to 17 atoms): 17 to 183 s each on 4 vCPUs (AMD EPYC, Intel Xeon).", "vibrations by B3LYP-D4 in C-PCM water, in PySCF (16 atoms): 174 s on 16 vCPUs (Intel Xeon).", "vibrations by B3LYP-D4 in C-PCM water, in PySCF, 4 runs (3 to 17 atoms): 7 to 412 s each on 4 vCPUs (AMD EPYC).", "search by a learned potential (OrbMol-v2) plus a model of solvation, 2 runs (3 to 7 atoms): 10 to 22 s each on 4 vCPUs (AMD EPYC)."]}